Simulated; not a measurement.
{"formula": "Ca2SiO4", "space_group": "C2/c", "property": "electric field gradients and quadrupole couplings", "method": {"name": "r²SCAN", "program": "dft", "known_error": "In our tests on 74 crystals, 83 quadrupole couplings of various elements lay typically 10% from the measured ones, and within 25% four times in five, though small ones can be far off."}, "notes": ["The gradients are for atoms at rest. Vzz is the tensor's principal value of largest size. A coupling is the size of eQVzz/h, for the isotope's tabulated quadrupole moment Q (Stone, IAEA, INDC(NDS)-0833, 2021). A site's number counts its element's sites in the structure's order.", "The remaining notes are on the crystal's structure and ground state.", "The gap in r²SCAN is typically 20 to 30% too narrow, by our tests."], "caution": "Some of these results are doubtful; see the notes after them.", "structure": {"cell": {"a": 5.763, "b": 10.987, "c": 6.562, "beta": 114.68}, "sites": [["Ca", "4e", 0, 0.0963, 0.25], ["Ca", "4e", 0, 0.803, 0.25], ["Si", "4e", 0, 0.378, 0.25], ["O", "8f", 0.0436, 0.2844, 0.0727], ["O", "8f", 0.2358, 0.0445, 0.6381]], "relaxed_in": "r²SCAN", "starting_structure": "a calculated one from the Alexandria database"}, "values": {"sites": {"Ca1": {"Vzz_1e21_V_per_m2": 3.87, "asymmetry": 0.45, "isotope": "43Ca", "quadrupole_coupling_size_MHz": 3.82, "highest_NQR_line_MHz": 0.801}, "Ca2": {"Vzz_1e21_V_per_m2": 4.4, "asymmetry": 0.62, "isotope": "43Ca", "quadrupole_coupling_size_MHz": 4.34, "highest_NQR_line_MHz": 0.891}, "Si": {"Vzz_1e21_V_per_m2": -2.14, "asymmetry": 0.9}, "O1": {"Vzz_1e21_V_per_m2": 3.78, "asymmetry": 0.63, "Vzz_axis": "at 13° to its shortest bond (to Si)", "isotope": "17O", "quadrupole_coupling_size_MHz": 2.34, "highest_NQR_line_MHz": 0.658}, "O2": {"Vzz_1e21_V_per_m2": 3.76, "asymmetry": 0.04, "Vzz_axis": "towards a neighbouring Si", "isotope": "17O", "quadrupole_coupling_size_MHz": 2.33, "highest_NQR_line_MHz": 0.698}}}, "ground_state": {"method": "r²SCAN", "program": "dft", "energy_above_hull_meV_per_atom": 52, "magnetic_order": "none"}, "notes_on_the_results": {"notes": ["By Löwdin's projections, O1's p orbital along the axis of Vzz holds 1.65 electrons, and the two across it 1.75 each on average; O2's p orbital along the axis of Vzz holds 1.64 electrons, and the two across it 1.75 each on average. These counts move charge from anions to cations, so they compare only between sites with like neighbours, and to about 0.03 electron. In our tests an imbalance of under 0.2 electron followed the gradient poorly.", "Where the asymmetry is near 1, Vzz's sign and axis say little.", "The remaining notes are on the crystal's structure and ground state.", "The crystal lies 52 meV per atom above another structure of this formula, a measured one (COD 9014595) in space group Pnma."]}, "run_times": {"this_property": ["r²SCAN single point with electric field gradients (14 atoms, 240 k-points): 6 s on 16 vCPUs (AMD EPYC).", "r²SCAN single point (14 atoms, 240 k-points): 8 s on 16 vCPUs (AMD EPYC).", "Together these used 3.7 vCPU-minutes."]}}